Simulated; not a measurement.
{"formula": "Y3ScS6", "space_group": "Pnnm", "property": "electric field gradients and quadrupole couplings", "method": {"name": "r²SCAN", "program": "dft", "known_error": "In our tests on 74 crystals, 83 quadrupole couplings of various elements lay typically 10% from the measured ones, and within 25% four times in five, though small ones can be far off."}, "notes": ["The gradients are for atoms at rest. Vzz is the tensor's principal value of largest size. A coupling is the size of eQVzz/h, for the isotope's tabulated quadrupole moment Q (Stone, IAEA, INDC(NDS)-0833, 2021). A site's number counts its element's sites in the structure's order."], "values": {"sites": {"Y1": {"Vzz_1e21_V_per_m2": -4.46, "asymmetry": 0.68}, "Y2": {"Vzz_1e21_V_per_m2": -4.74, "asymmetry": 0.5}, "Y3": {"Vzz_1e21_V_per_m2": 3.6, "asymmetry": 0.22}, "Sc1": {"Vzz_1e21_V_per_m2": -4.08, "asymmetry": 0.19, "Vzz_axis": "towards a neighbouring S", "isotope": "45Sc", "quadrupole_coupling_size_MHz": 21.7, "highest_NQR_line_MHz": 4.63}, "Sc2": {"Vzz_1e21_V_per_m2": 0.31, "asymmetry": 0.6, "Vzz_axis": "at 77° to its shortest bond (to S)", "isotope": "45Sc", "quadrupole_coupling_size_MHz": 1.67, "highest_NQR_line_MHz": 0.344}, "S1": {"Vzz_1e21_V_per_m2": -2.63, "asymmetry": 0.42, "isotope": "33S", "quadrupole_coupling_size_MHz": 4.41, "highest_NQR_line_MHz": 2.27}, "S2": {"Vzz_1e21_V_per_m2": -2.23, "asymmetry": 0.49, "isotope": "33S", "quadrupole_coupling_size_MHz": 3.73, "highest_NQR_line_MHz": 1.94}, "S3": {"Vzz_1e21_V_per_m2": -2.71, "asymmetry": 0.39, "isotope": "33S", "quadrupole_coupling_size_MHz": 4.55, "highest_NQR_line_MHz": 2.33}, "S4": {"Vzz_1e21_V_per_m2": -3.98, "asymmetry": 0.43, "isotope": "33S", "quadrupole_coupling_size_MHz": 6.68, "highest_NQR_line_MHz": 3.44}, "S5": {"Vzz_1e21_V_per_m2": -3.15, "asymmetry": 0.44, "isotope": "33S", "quadrupole_coupling_size_MHz": 5.29, "highest_NQR_line_MHz": 2.73}, "S6": {"Vzz_1e21_V_per_m2": -2.6, "asymmetry": 0.66, "isotope": "33S", "quadrupole_coupling_size_MHz": 4.36, "highest_NQR_line_MHz": 2.33}}}, "structure": {"cell": {"a": 13.53, "b": 16.333, "c": 3.807}, "sites": [["Y", "4g", 0.2489, 0.1023, 0], ["Y", "4g", 0.3157, 0.8508, 0], ["Y", "4g", 0.4549, 0.2788, 0], ["Sc", "2a", 0, 0, 0], ["Sc", "2c", 0, 0.5, 0], ["S", "4g", 0.1075, 0.2483, 0], ["S", "4g", 0.12, 0.8859, 0], ["S", "4g", 0.1862, 0.71, 0], ["S", "4g", 0.1876, 0.4776, 0], ["S", "4g", 0.4073, 0.5783, 0], ["S", "4g", 0.4803, 0.1044, 0]], "relaxed_in": "r²SCAN", "starting_structure": "a guess, made by putting other elements into another crystal's structure, and relaxing or resizing it with learned potentials"}, "ground_state": {"method": "r²SCAN", "program": "dft", "energy_above_hull_meV_per_atom": 13, "magnetic_order": "none"}, "notes_on_the_results": {"notes": ["The remaining notes are on the crystal's structure and ground state.", "At its size, the gap in r²SCAN is typically 20 to 40% too narrow, by our tests, and can be under half the real one."]}, "run_times": {"this_property": ["r²SCAN single point with electric field gradients (40 atoms, 60 k-points): 25 s on 16 vCPUs (Intel Xeon)."]}}